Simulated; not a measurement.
{"formula": "LiYAc2S5", "space_group": "Cmc2_1", "property": "Bader charges", "method": {"name": "r²SCAN, with Bader's analysis of the density", "program": "our DFT code", "known_error": "In our tests on over 100 crystals, our DFT code's and VASP's mean charges of an element differed by 0.01 e in the median, and by about 0.3 e at most, in perchlorates, where our DFT code's match a calculation with all the electrons."}, "notes": ["Sites are numbered by element in the order of the structure's list, and are given only where an element's atoms differ by 0.05 e or more.", "A Bader charge is not an oxidation state: in a salt it's usually smaller, and in an alloy it also counts how the atoms share the space.", "Our own script averages the atoms' charges, and gives any maximum of the density on a bond between two like atoms of a non-metal or metalloid to those atoms.", "The values leave out spin–orbit coupling.", "The remaining notes are on the crystal's structure and ground state.", "The gap in r²SCAN is typically 20 to 30% too narrow, by our tests."], "structure": {"cell": {"a": 4.142, "b": 17.026, "c": 12.24}, "sites": [["Li", "4a", 0, 0.0184, 0], ["Y", "4a", 0, 0.3029, 0.4746], ["Ac", "4a", 0, 0.3748, 0.1771], ["Ac", "4a", 0, 0.3903, 0.7923], ["S", "4a", 0, 0.0004, 0.1946], ["S", "4a", 0, 0.1403, 0.4785], ["S", "4a", 0, 0.1938, 0.1247], ["S", "4a", 0, 0.2112, 0.8229], ["S", "4a", 0, 0.4526, 0.4187]], "relaxed_in": "r²SCAN", "starting_structure": "a calculated one from the Alexandria database"}, "values": {"mean_charges_e": {"Li": 0.88, "Y": 2.02, "Ac": 2.08, "S": -1.41}, "charges_of_unlike_sites_e": {"S1": -1.4, "S2": -1.44, "S3": -1.4, "S4": -1.38, "S5": -1.45}, "mean_basin_volumes_Å3": {"Li": 3.5, "Y": 14.6, "Ac": 24.0, "S": 30.0}}, "ground_state": {"method": "r²SCAN", "program": "our DFT code", "energy_above_hull_meV_per_atom": 15, "magnetic_order": "none"}, "run_times": {"this_property": ["Our DFT code, r²SCAN single point with Bader charges (18 atoms, 120 k-points): 78 s on 4 vCPUs (Intel Xeon)."]}}